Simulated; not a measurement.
{"formula": "Cu2FeCl6", "space_group": "P-1", "property": "refractive index and optical absorption", "method": {"name": "r²SCAN+U+rVV10 by independent particles, moved to HSE06's gap, without excitons, local fields, phonons or spin–orbit coupling", "program": "dft", "known_error": "We have no test on magnets, and in our tests on 54 other crystals with direct gaps over 1.2 eV, it missed the refractive index measured below the gap by 3% on average."}, "notes": ["HSE06 can hold up moments and open a false gap in a compound that is really a metal, as many with one d electron or a mixed valence are.", "The onsets share the error of HSE06's gap. In our tests on 44 magnetic insulators of 3d metals, HSE06 missed the measured gap, mostly an edge of absorption, by 0.7 eV on average, and was usually too wide.", "Coordinates of k are in the reciprocal axes of the conventional cell.", "The remaining notes are on the crystal's structure and ground state.", "r²SCAN binds monovalent Cu in halides too weakly against divalent Cu and the metal, by 0.3 to 0.5 eV for each Cu atom in our tests against measurement. So it makes the real CuCl, CuBr and CuI unstable, and halides with less Cu too stable.", "r²SCAN+U+rVV10 can choose the wrong magnetic order, or give one to a crystal that really has none."], "caution": "Some of these results are doubtful; see the notes after them.", "structure": {"cell": {"a": 5.877, "b": 8.986, "c": 9.06, "alpha": 84.2, "beta": 71.65, "gamma": 72.87}, "sites": [["Cu", "2i", 0.0744, 0.2827, 0.3227], ["Cu", "2i", 0.2414, 0.8127, 0.791], ["Fe", "2i", 0.0078, 0.7344, 0.2419], ["Cl", "2i", 0.1369, 0.4653, 0.7629], ["Cl", "2i", 0.1654, 0.1227, 0.1321], ["Cl", "2i", 0.1767, 0.7382, 0.4307], ["Cl", "2i", 0.323, 0.0585, 0.7256], ["Cl", "2i", 0.3299, 0.7224, 0.0291], ["Cl", "2i", 0.4055, 0.328, 0.3633]], "relaxed_in": "r²SCAN+U+rVV10 (U = 2.5 eV on Fe)", "starting_structure": "a calculated one from the Alexandria database"}, "values": {"refractive_index_at_long_wavelengths": 2.26, "electronic_permittivity": 5.1, "refractive_index_at_589_nm": 2.24, "refractive_index_at_589_nm_by_polarisation": {"at 23° from a": 1.74, "at 42° from c": 2.27, "nearly perpendicular to the ac plane": 2.63}, "birefringence_at_long_wavelengths": 0.495, "birefringence_at_589_nm": 0.895, "abbe_number": null, "onset_of_direct_absorption_at_1_per_μm_eV": 1.32, "onset_above_band_gap_eV": 0.0, "onset_of_direct_absorption_at_10_per_μm_eV": 1.33, "direct_absorption_at_589_nm_per_μm": 2.0, "efficiency_of_an_ideal_solar_cell_0.5_μm_thick_by_direct_absorption_percent": 32.2}, "ground_state": {"method": "r²SCAN+U+rVV10", "program": "dft", "energy_above_hull_meV_per_atom": 87, "magnetic_order": "antiferromagnetic"}, "notes_on_the_results": {"notes": ["Every transition is moved up by 0.74 eV, which makes the least direct gap 1.32 eV, as in HSE06. That is also its band gap.", "The transition across r²SCAN+U+rVV10's least direct gap, at the zone-boundary point k = (0.5, 0.5, 0), is weak: its Kane energy 2|p|²/m is 0.16 eV, as a mean over polarisations. No transition at that point up to 3.0 eV higher has a mean Kane energy of 1 eV. But absorption is strong just above that gap, so the transition across the least direct gap doesn't describe the edge.", "Some polarisation reaches 1 per μm at 1.32 eV, and at 1.44 eV all of them do, a spread of 0.12 eV. The first polarisation lies at 19° from a and the last at 31° from b, 86° apart.", "Up to 8 eV, the mean ε₂, smoothed by 0.1 eV, has 5 peaks, of which the lowest in energy and the most prominent are 5.9 at 1.5 eV, 3.6 at 2.5 eV, 1.7 at 4.8 eV and 1.5 at 6.4 eV.", "Light of 589 nm lies above the direct gap, so the index there is the real part of a complex one, which we haven't tested and which can change fast with the wavelength. The mean index rises by 0.2927 from 656 to 486 nm, for an Abbe number of 4.3, which doesn't count, since the crystal absorbs at or near those wavelengths.", "Sunlight (AM1.5G) offers 35.4 mA/cm² above the band gap of 1.32 eV, of which a film 500 nm thick on a mirror, with no reflection at its front, absorbs 34.2. With only the radiative loss of a perfect absorber with that gap, a film's efficiency would be 32.2%. That is as uncertain as the absorption near the edge.", "The shift exceeds the gap that it corrects, so the strength of the absorption near the edge is uncertain. Where that absorption is strong, the index is uncertain too, even at long wavelengths. In a magnet one shift for all transitions is crude, and those within an ion's own shell, which colour many such crystals, are missing.", "The remaining notes are on the crystal's structure and ground state.", "The crystal's relaxation moved far from the starting structure.", "The crystal's relaxation began in space group C2/c with 18 atoms in the primitive cell, and didn't keep that symmetry.", "The crystal has moments on Cu, which has no U, and in our tests on such compounds the gap in r²SCAN+U+rVV10 was typically a third of HSE06's."]}, "run_times": {"this_property": ["HSE06 single point with band energies (18 atoms, 18 k-points, bands at 7 k-points, spin-polarised): 2.2 min on 16 vCPUs (Intel Xeon).", "r²SCAN+U+rVV10 single point with independent-particle optics (18 atoms, 108 k-points, 186 bands, k·p interpolation between the k-points, spin-polarised): 90 s on 16 vCPUs (AMD EPYC).", "r²SCAN+U+rVV10 single point with independent-particle optics (18 atoms, 108 k-points, 1 k-point for the optics, 37 empty bands, spin-polarised): 3.9 min on 16 vCPUs (Intel Xeon).", "Together these used 2.0 vCPU-hours."]}}